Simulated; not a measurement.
{"formula": "YCuO2", "space_group": "R-3m", "property": "quasiparticle band gap", "method": {"name": "G₀W₀ from r²SCAN with the DFT code's correction for the incomplete basis, without phonons or spin–orbit coupling, but for the values that name the coupling", "program": "The DFT code, with the basis correction from", "known_error": "In our tests on 40 compounds of Cu, G₀W₀ from r²SCAN with the basis correction and the self-energy's diagonal alone missed 26 measured band gaps by 0.3 eV on average (by 14% in the median) and by 0.8 at worst, and was too wide in 6 and too narrow in 20. It lay from 0.19 eV below to 0.78 eV above the 14 measured optical gaps, which excitons can lower, and differed from them by 7% in the median. Spin–orbit coupling was included in those tests."}, "notes": ["For the gap with spin–orbit coupling, each band edge is moved as the coupling moves it in r²SCAN.", "Excitons absorb light below this gap: by some tens of meV in a covalent semiconductor, by up to several tenths of an eV in an oxide, and by 1 to 4 eV where molecular ions or separate groups, such as NO₂⁻ or VO₄³⁻, hold them.", "Coordinates of k are in the reciprocal axes of the conventional cell.", "The remaining notes are on the crystal's structure and ground state.", "r²SCAN binds monovalent Cu in oxides too weakly against divalent Cu and the metal, by about 0.1 eV for each Cu atom in our test against measurement. So it makes Cu₂O unstable against CuO and Cu, though the real one is stable."], "structure": {"cell": {"a": 3.533, "c": 17}, "sites": [["Y", "3a", 0, 0, 0], ["Cu", "3b", 0, 0, 0.5], ["O", "6c", 0, 0, 0.3936]], "relaxed_in": "r²SCAN", "starting_structure": "a calculated one from the Materials Project"}, "values": {"band_gap_eV": 4.21, "gap_type": "indirect", "valence_top_at": "near k = (0.33, 0.33, 0.5)", "conduction_bottom_at": "zone-boundary point k = (0.5, 0, 0.5)", "least_direct_gap_eV": 4.32, "least_direct_gap_at": "zone-boundary point k = (0.5, 0, 0.5)", "numerical_error_eV": 0.25, "quasiparticle_weight_at_valence_top": 0.69, "quasiparticle_weight_at_conduction_bottom": 0.8, "gap_between_the_same_states_in_r²SCAN_eV": 2.92, "gap_between_the_same_states_with_bare_exchange_eV": null, "band_gap_with_spin_orbit_eV": 4.18, "least_direct_gap_with_spin_orbit_eV": 4.29}, "measured": ["Measured on CuYO2 (phase not stated): optical gap 3.5 eV."], "ground_state": {"method": "r²SCAN", "program": "dft", "energy_above_hull_meV_per_atom": 21, "band_gap_eV": 2.92, "magnetic_order": "none"}, "notes_on_the_results": {"notes": ["On 108 k-points, with the screening and the empty bands cut off at 100 eV, G₀W₀'s gap is an unconverged 3.62 eV between the final edge states. Extrapolating the mesh, from 32 and 108 points, changes that by 0.00 eV. The DFT code's own correction for the incomplete basis, taken from two further runs on that finer mesh, one without it and one with it and with the program's own choice of bands and screening cutoff, changes it by +0.59 eV. An edge lies between the mesh's points, where the correction is interpolated. The numerical error is about ±0.25 eV, mostly from the basis. The basis's share of that error isn't measured for this crystal, but is taken as 40% of the correction, and at least 0.25 eV.", "An edge lies at a k-point that only the coarser mesh has, so the gap with bare exchange isn't given.", "The compact d levels of Cu converge very slowly with the basis in GW, so where they form a band edge, the gap rests on the DFT code's correction for that basis, and may be off by a few tenths of an eV.", "As is usual, this G₀W₀ takes only the self-energy's diagonal, and linearises the quasiparticle equation. The weights Z are from the runs without the basis correction.", "The DFT code gives the quasiparticle levels and their correction for the basis, and our own scripts extrapolate them in k-points and interpolate them onto a denser mesh of k-points."]}, "run_times": {"this_property": ["G₀W₀@r²SCAN quasiparticle energies with their ground state, 2 runs (4 atoms, 160 bands, 100 eV screening cutoff): 7 s (32 k-points) and 17 s (108 k-points) on 4 vCPUs (Intel Xeon).", "r²SCAN single point with band energies, 2 runs (4 atoms, 196 k-points): 6 s (bands at 14 k-points) and 8 s (bands at 2 k-points) on 4 vCPUs (Intel Xeon).", "G₀W₀@r²SCAN quasiparticle energies without the basis correction, with their ground state (4 atoms, 108 k-points, 160 bands, 100 eV screening cutoff): 16 s on 4 vCPUs (Intel Xeon).", "G₀W₀@r²SCAN quasiparticle energies with the basis correction, with their ground state (4 atoms, 108 k-points, 125 bands, 101 eV screening cutoff): 16 s on 4 vCPUs (Intel Xeon).", "r²SCAN+SOC single point with band energies (4 atoms, 196 k-points, with a search for the band edges over many further k-points): 16 s on 4 vCPUs (AMD EPYC).", "Together these used 5.7 vCPU-minutes."]}}